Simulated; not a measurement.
{"property": "migration barrier, by several methods", "host": "SiC", "host_structure": "4H", "defect": "interstitial B", "charge": 3, "unpaired_electrons": 0, "definition": "The highest point of the lowest path that was found on which the guest can travel without end in at least one direction, counted from the defect's lowest form (a form is a relaxed local minimum), at a fixed charge and spin. As for diffusion in equilibrium, the path needn't pass through that form, though a guest that starts there has to get out of it first. The guest may take a host atom's site while that atom stays beside it (within 3.3 Å for the lowest form, unless the path has a lower one, and about 4.7 Å on the way, or 0.3 Å more in the larger cell). It leaves out the energy to form the defect, and any trapping at others. That path is r²SCAN's, for travel within the (0 0 1) plane. A rough first look in r²SCAN tried the charges +3, +1 and −1. This one was taken as the lowest of those over part of the gap. It needn't be the stable one at a given Fermi level.", "in_every_method": "The structures are r²SCAN's, in fixed supercells on the host's r²SCAN lattice, and the other methods' values are at those. A method shares the doubts of those that it builds on. There is no zero-point, thermal or spin–orbit term, and the two functionals have no added dispersion term. The values are for supercells with no spin polarisation, and a state with opposite moments on two parts of the defect can be lower. A charged cell has a uniform background, and no correction, which would nearly cancel in a barrier.", "check_against_measurements": "Only the two functionals were set against measurements of anything like this defect. The search can miss a lower form or path, which no later method would mend, and a measured barrier can include trapping or be along a harder direction.", "methods": [{"method": "r²SCAN", "program": "dft", "how": "Plane-wave PAW DFT, on the host's r²SCAN lattice, with the supercell fixed and all atoms free. Forms were relaxed from many starts and joined by climbing-image elastic bands, in r²SCAN at 420 eV, in 96 sites with one mean-value k-point. The search then went on from its low forms and hops in 400 sites with one mean-value k-point. In all it took 118 relaxations and 74 bands in r²SCAN. r²SCAN's barrier is from single points on the deciding structures, at 520 eV with 2×2×2 k-points. Those runs were made earlier, and aren't among the times below.", "known_error": "It missed 10 loosely measured barriers of interstitials, most in nitrides, by 0.43 eV on average (at worst 1.15 too low).", "barrier_eV": 1.39}, {"method": "HSE06", "program": "dft", "how": "r²SCAN's value, plus the change from r²SCAN to HSE06 in self-consistent single points, in 96 sites at 520 eV with one mean-value k-point.", "known_error": "With its own structures it did about as well as r²SCAN on those.", "barrier_eV": 1.5}, {"method": "RPA+ on r²SCAN's orbitals", "program": "dft", "how": "r²SCAN's value, plus the change from r²SCAN to exact exchange with random-phase correlation and a local short-range correction, evaluated once on r²SCAN's orbitals. That is for the whole cell of 96 sites at 500 eV, without the cores' correlation, at the one k-point (½, ½, 0).", "known_error": "It wasn't checked on this sort of defect, and was no nearer than r²SCAN to other guests' measured barriers. Another k-point moved its change by up to 0.24 eV in a test with a small gap, and by 0.03 or less in four others.", "barrier_eV": 1.43, "each_run_with_its_scf": ["10.0 minutes on 32 vCPUs, with 19 GiB", "9.9 minutes on 32 vCPUs, with 19 GiB"]}, {"method": "RPA+ on HSE06's orbitals", "program": "dft", "how": "HSE06's value, plus the change from HSE06 to exact exchange with random-phase correlation and a local short-range correction, evaluated once on HSE06's orbitals. That is for the whole cell of 96 sites at 500 eV, without the cores' correlation, at the one k-point (½, ½, 0).", "known_error": "It wasn't checked on this sort of defect, and was no nearer than r²SCAN to other guests' measured barriers. Other k-points moved its change by up to 0.05 eV in five hops in Si and Ge.", "barrier_eV": 1.44, "each_run_with_its_scf": ["13.4 minutes on 32 vCPUs, with 24 GiB", "10.9 minutes on 32 vCPUs, with 24 GiB"]}, {"method": "CCSD(T) embedded in RPA+", "program": "dft", "how": "The value in RPA+ on HSE06's orbitals, plus the change when coupled cluster with singles, doubles and perturbative triples replaces it for 56 electrons on and around 1 B, 7 C and 9 Si, in the same cell and at the same k-point. It keeps about 8 to 11 virtual natural orbitals for each occupied one, with an MP2 correction for more. The rest of the crystal stays in RPA+.", "known_error": "It wasn't checked on this sort of defect, and was no nearer than r²SCAN to other guests' measured barriers. A larger region or more virtual orbitals moved it by up to 0.03 eV in five simple closed-shell hops.", "barrier_eV": 1.47, "each_run_with_its_scf_and_rpa": ["33.8 minutes on 32 vCPUs, with 37 GiB", "31.3 minutes on 32 vCPUs, with 37 GiB"]}], "warnings_in_those_runs": {"correlation_precision": "With these settings, the correlated method runs partly below double precision."}, "structures": {"about": "r²SCAN's places in the smaller cell, in Å, of the atoms near the change, at the minimum and then at the saddle, where like atoms are paired by nearness. The saddle needn't lie beside the minimum, so the arrows needn't show a single hop, and an atom's periodic image may be nearer to the guest than the place that is shown. A star marks CCSD(T)'s region.", "unit_cell_ang": [[3.078, 0.0, 0.0], [-1.539, 2.665, 0.0], [0.0, 0.0, 10.077]], "supercell_ang": [[0.0, 0.0, 10.077], [0.0, 10.661, 0.0], [-9.233, -5.33, 0.0]], "atoms": ["B* 0.00 0.00 0.00 → 0.01 0.70 2.61", "C* -1.54 0.89 3.18 → -1.40 0.86 3.11", "C* 1.55 0.89 3.18 → 1.42 0.86 3.11", "C* 0.00 1.64 0.58 → 0.01 1.75 0.67", "C* -1.42 -0.83 0.58 → -1.54 -0.91 0.61", "C* 0.00 0.00 -1.74 → 0.01 -0.02 -1.88", "C* 1.43 -0.83 0.58 → 1.56 -0.91 0.61", "Si* 0.00 1.77 3.80 → 0.01 2.06 4.01", "Si* -1.62 0.94 1.34 → -1.61 0.87 1.11", "Si* 1.63 0.93 1.34 → 1.62 0.87 1.11", "Si* 0.00 1.87 -1.34 → 0.01 1.76 -1.29", "Si* -1.62 -0.94 -1.34 → -1.54 -0.91 -1.29", "Si* 0.01 -1.88 1.34 → 0.01 -1.80 1.23", "Si* 1.63 -0.94 -1.34 → 1.55 -0.91 -1.29", "C* 0.01 -1.79 3.18 → 0.01 -1.80 3.14", "Si* -1.53 -0.89 3.80 → -1.53 -0.98 3.82", "Si* 1.54 -0.89 3.80 → 1.55 -0.98 3.82", "C 0.01 3.53 3.14 → 0.01 3.64 3.17", "Si 0.01 3.56 1.27 → 0.01 3.58 1.27"]}, "run_times": ["r²SCAN single point, in the DFT code, 2 runs (97 atoms): 8 to 9 s each on 16 vCPUs (AMD EPYC).", "HSE06 single point, in the DFT code, 2 runs (97 atoms): 24 to 27 s each on 16 vCPUs (AMD EPYC).", "RPA+ single point on r²SCAN's orbitals, in the DFT code, 2 runs (97 atoms): 597 to 599 s each on 32 vCPUs (AMD EPYC).", "RPA+ single point on HSE06's orbitals, in the DFT code, 2 runs (97 atoms): 658 to 807 s each on 32 vCPUs (AMD EPYC).", "CCSD(T) within RPA+ single point on HSE06's orbitals, in the DFT code, 2 runs (97 atoms): 1,877 to 2,027 s each on 32 vCPUs (AMD EPYC)."]}